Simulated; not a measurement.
{"formula": "Ti5CuIn4", "space_group": "P4/mmm", "property": "a calculation that gave no result", "of": {"calculation": "magnetocrystalline anisotropy", "settings": {"functional": "r2SCAN", "self-consistent": false}}, "method": {"name": "magnetocrystalline anisotropy, for the crystal as relaxed in r²SCAN", "program": "dft"}, "notes": ["The remaining notes are on the crystal's structure and ground state.", "r²SCAN can give a metal moments that are too large, or that the real one lacks, and can choose the wrong order."], "structure": {"cell": {"a": 2.958, "c": 20.709}, "sites": [["Ti", "1a", 0, 0, 0], ["Ti", "2g", 0, 0, 0.2079], ["Ti", "2g", 0, 0, 0.4192], ["Cu", "1d", 0.5, 0.5, 0.5], ["In", "2h", 0.5, 0.5, 0.1039], ["In", "2h", 0.5, 0.5, 0.3123]], "relaxed_in": "r²SCAN", "starting_structure": "a calculated one from the Alexandria database"}, "ground_state": {"method": "r²SCAN", "program": "dft", "energy_above_hull_meV_per_atom": 27, "magnetic_order": "ferrimagnetic"}, "notes_on_the_results": {"notes": ["The anisotropy is not settled, since the spins' response to spin–orbit coupling could not be solved."]}, "run_times": {"this_calculation": ["r²SCAN single point with force-theorem magnetic anisotropy, stopped by an error (10 atoms, 242 k-points, spin-polarised): 43 s on 16 vCPUs (AMD EPYC)."]}}